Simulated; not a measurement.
{"material": "amorphous Ga₄₆Zn₃₂Mg₂₂ oxide", "family": "amorphous oxide semiconductors", "design": {"base": "Ga", "second": "Zn", "second_percent": 32, "third": "Mg", "third_percent": 22, "fourth": null, "fourth_percent": 0}, "nominal_atomic_percent": {"Ga": 20.63, "Mg": 9.87, "O": 55.16, "Zn": 14.35}, "method": "One cell of this glass, which learned potentials quenched from the melt and DFT then relaxed. One cell's values scatter about the glass's. Springs kept the hot anions from pairing. So fast a quench leaves more disorder than a real glass has, and the composition may really crystallise or unmix. VASP then calculated the cells in r²SCAN+rVV10 at one k-point, without spin. A cell counts as relaxed if no force is over 0.15 eV/Å. A learned potential proposes how the ions follow a strain or a field, and directions in which it slides are pinned. That can leave one cell's modulus a fifth too high. The moduli are Voigt's averages, an upper bound. Neighbours are counted within 1.32 times the cation's usual distance to its three nearest anions, and their means are over the cations. The mean bond length averages each kind of bond's median. The formation energy is from the elements' crystals and molecules, whose runs had their own cutoff and k-meshes, with no correction. The electrons' responses are plain r²SCAN's. The spectrum is of independent electrons on a finer mesh, with the empty bands raised by HSE06's shift. Tauc's line is fitted where α is 30,000 to 200,000 per cm, and no gap is given where it ends well below the cells' lowest transitions. The index is at 633 nm, from ε∞ in a finite field, with that spectrum's dispersion.", "check_against_measurements": {"summary": "Against measurements on dense films and bulk glasses of oxides and oxynitrides, this method's mean error, and its root-mean-square error in a change, were: density 1% low and 5% (45 cases); Young's modulus 18% low and 21% (29 cases); index 1% high and 3% (34 cases); dielectric constant κ 3% low and 37% (76 cases); Tauc gap 13% low and 23% (31 cases, and 1 with no value). Over amorphous materials of all sorts, they were 1% high and 2% for 50 bond lengths, and 1% high and 13% for 53 coordination numbers. No formation energy or thermal conductivity was compared.", "properties": {"density": {"bar": "met", "least_change_taken_as_resolved": "12%"}, "Young's modulus": {"bar": "missed, with an error in a change of 21% (23% among films), against a bar of 11% and 64% for predicting no change", "least_change_taken_as_resolved": "26%"}, "refractive index": {"bar": "missed, with an error in a change of 4.1% among films, against a bar of 3.5% and 19% for predicting no change", "least_change_taken_as_resolved": "7%"}, "dielectric constant κ": {"bar": "missed, with an error in a change of 37% (45% among films), against a bar of 15% and 90% for predicting no change", "least_change_taken_as_resolved": "57%"}, "mean bond length": {"bar": "missed, with an error in a change of 2.7% among films, against a bar of 2% and 22% for predicting no change", "least_change_taken_as_resolved": "4%"}, "mean coordination number": {"bar": "missed, with an error in a change of 13% (15% among films), against a bar of 10% and 69% for predicting no change", "least_change_taken_as_resolved": "17%"}}}, "atoms_in_the_cell": {"Ga": 20, "Mg": 9, "O": 53, "Zn": 14}, "density_g_per_cm3": 4.963, "youngs_modulus_gpa": 102.502, "mean_coordination": 4.442, "mean_bond_length_angstrom": 1.95, "formation_energy_ev_per_atom": -2.038, "static_dielectric_constant": 10.839, "refractive_index": 1.895, "bulk_modulus_gpa": 105.27, "shear_modulus_gpa": 38.312, "electronic_dielectric_constant": 3.472, "hse06_gap_between_levels_at_gamma_ev": 3.378, "failures": [], "structure_from_the_learned_potential": {"cubic_cell_side_angstrom": 10.439, "positions_angstrom": {"Ga": [[8.986, 0.35, 7.236], [6.056, 3.755, 1.392], [9.71, 3.534, 3.501], [1.085, 1.935, 6.932], [7.601, 5.983, 7.776], [9.335, 0.65, 4.116], [0.805, 9.041, 2.127], [5.074, 3.495, 4.388], [0.456, 5.906, 9.979], [5.924, 2.472, 9.374], [6.606, 6.764, 0.278], [4.399, 5.925, 6.112], [8.18, 1.72, 1.186], [3.756, 9.116, 2.949], [5.994, 10.088, 6.619], [2.096, 8.907, 9.908], [4.896, 7.743, 8.265], [2.937, 8.985, 6.496], [9.617, 6.617, 2.773], [9.867, 10.31, 10.043]], "Mg": [[7.924, 5.45, 5.224], [9.902, 3.995, 7.814], [1.598, 5.895, 6.862], [6.512, 9.85, 9.773], [0.848, 9.286, 4.983], [8.126, 9.134, 1.705], [6.325, 0.801, 3.558], [9.931, 7.852, 7.404], [3.321, 0.789, 4.904]], "O": [[3.357, 5.146, 7.525], [2.426, 2.125, 8.295], [4.823, 6.772, 9.932], [5.485, 3.107, 7.723], [9.424, 5.267, 4.031], [6.243, 8.958, 8.084], [1.597, 0.542, 5.922], [4.148, 7.36, 2.669], [8.592, 3.337, 2.071], [6.426, 9.688, 4.903], [1.108, 3.256, 3.171], [6.39, 2.361, 4.77], [9.782, 6.006, 1.054], [9.387, 9.44, 8.399], [2.224, 5.571, 1.721], [1.846, 7.112, 9.942], [3.416, 8.999, 8.602], [8.293, 7.087, 6.379], [9.355, 9.86, 5.555], [9.9, 1.859, 7.789], [4.184, 0.12, 6.614], [6.19, 1.955, 1.812], [0.537, 0.05, 3.296], [5.082, 0.844, 9.793], [2.526, 9.136, 1.415], [5.77, 6.076, 7.604], [7.463, 3.027, 10.23], [8.138, 4.386, 6.906], [0.184, 4.037, 9.754], [10.168, 1.495, 0.694], [3.561, 2.793, 5.215], [4.845, 3.723, 10.376], [8.048, 0.24, 0.067], [1.299, 8.035, 6.536], [0.69, 7.658, 3.366], [6.627, 5.519, 1.658], [8.128, 0.394, 2.778], [9.956, 8.915, 0.896], [2.609, 2.083, 1.052], [5.764, 5.282, 4.911], [2.82, 9.216, 4.533], [9.401, 2.294, 4.816], [4.614, 4.087, 2.72], [8.258, 7.776, 3.203], [4.273, 7.721, 6.467], [1.004, 3.793, 6.508], [10.41, 6.069, 8.121], [6.591, 8.485, 0.731], [2.755, 5.67, 5.055], [1.266, 0.007, 9.564], [7.237, 0.921, 7.256], [7.81, 5.978, 9.569], [4.376, 0.39, 3.049]], "Zn": [[2.782, 3.819, 1.809], [1.926, 3.869, 4.793], [8.837, 4.394, 0.364], [2.323, 6.518, 3.409], [4.38, 1.296, 1.23], [1.055, 1.558, 2.134], [3.576, 0.575, 8.523], [3.379, 6.707, 0.771], [3.606, 3.204, 7.189], [5.447, 6.059, 3.093], [7.081, 2.754, 6.542], [4.715, 4.968, 8.938], [7.883, 8.46, 4.971], [1.215, 2.296, 9.946]]}}, "structure_relaxed_by_dft": {"cubic_cell_side_angstrom": 10.415, "positions_angstrom": {"Ga": [[8.964, 0.343, 7.224], [6.057, 3.743, 1.384], [9.688, 3.523, 3.511], [1.073, 1.93, 6.908], [7.595, 5.974, 7.76], [9.326, 0.639, 4.115], [0.809, 9.015, 2.121], [5.068, 3.483, 4.378], [0.443, 5.9, 9.949], [5.913, 2.46, 9.339], [6.595, 6.753, 0.282], [4.394, 5.919, 6.1], [8.16, 1.708, 1.195], [3.761, 9.097, 2.947], [5.972, 10.077, 6.607], [2.087, 8.892, 9.878], [4.89, 7.725, 8.241], [2.923, 8.977, 6.489], [9.592, 6.602, 2.773], [9.837, 10.292, 10.02]], "Mg": [[7.892, 5.443, 5.215], [9.879, 3.987, 7.796], [1.59, 5.888, 6.852], [6.486, 9.826, 9.747], [0.843, 9.236, 4.967], [8.103, 9.114, 1.697], [6.314, 0.8, 3.548], [9.904, 7.835, 7.375], [3.296, 0.783, 4.884]], "O": [[3.337, 5.144, 7.521], [2.414, 2.131, 8.27], [4.811, 6.753, 9.916], [5.466, 3.111, 7.693], [9.405, 5.259, 4.045], [6.25, 8.932, 8.062], [1.588, 0.512, 5.925], [4.148, 7.338, 2.668], [8.559, 3.334, 2.086], [6.405, 9.677, 4.885], [1.108, 3.255, 3.158], [6.401, 2.358, 4.748], [9.76, 5.989, 1.057], [9.365, 9.404, 8.385], [2.214, 5.566, 1.714], [1.847, 7.093, 9.89], [3.411, 8.985, 8.575], [8.276, 7.075, 6.352], [9.336, 9.821, 5.549], [9.873, 1.856, 7.796], [4.17, 0.147, 6.593], [6.185, 1.936, 1.813], [0.549, 0.049, 3.291], [5.07, 0.832, 9.766], [2.534, 9.103, 1.399], [5.758, 6.054, 7.587], [7.448, 3.028, 10.208], [8.128, 4.375, 6.888], [0.187, 4.023, 9.73], [10.134, 1.491, 0.709], [3.547, 2.778, 5.194], [4.826, 3.703, 10.357], [8.017, 0.228, 0.068], [1.29, 8.003, 6.525], [0.685, 7.643, 3.378], [6.639, 5.506, 1.661], [8.114, 0.384, 2.776], [9.932, 8.881, 0.888], [2.601, 2.069, 1.04], [5.765, 5.269, 4.898], [2.805, 9.194, 4.52], [9.395, 2.28, 4.838], [4.607, 4.081, 2.706], [8.222, 7.759, 3.186], [4.274, 7.72, 6.437], [0.998, 3.792, 6.488], [10.363, 6.049, 8.089], [6.55, 8.48, 0.744], [2.75, 5.66, 5.051], [1.261, 0.025, 9.533], [7.214, 0.929, 7.258], [7.81, 5.973, 9.555], [4.365, 0.406, 3.049]], "Zn": [[2.792, 3.814, 1.779], [1.924, 3.867, 4.773], [8.823, 4.376, 0.368], [2.325, 6.504, 3.404], [4.373, 1.293, 1.223], [1.065, 1.558, 2.134], [3.562, 0.591, 8.499], [3.366, 6.72, 0.775], [3.585, 3.206, 7.162], [5.444, 6.039, 3.08], [7.082, 2.752, 6.522], [4.691, 4.954, 8.926], [7.849, 8.436, 4.957], [1.206, 2.286, 9.914]]}}, "run_times": ["melt and quench on the learned potential PET-MAD-S 1.6 (with VASP's single points, to correct its pressure), 6 runs (96 to 98 atoms): 2,760 to 5,244 s each on 16 vCPUs (AMD EPYC).", "r²SCAN+rVV10 relaxation in VASP, 6 runs (96 to 98 atoms): 674 to 1,409 s each on 16 vCPUs (AMD EPYC).", "r²SCAN response to a field in VASP, 4 runs (96 to 98 atoms): 1,048 to 2,875 s each on 16 vCPUs (AMD EPYC, Intel Xeon).", "r²SCAN+rVV10 force constants in VASP, 4 runs (96 to 98 atoms): 1,195 to 1,357 s each on 16 vCPUs (AMD EPYC, Intel Xeon).", "r²SCAN+rVV10 elastic constants in VASP, 6 runs (96 to 98 atoms): 1,544 to 2,490 s each on 16 vCPUs (AMD EPYC, Intel Xeon).", "HSE06 levels in VASP, 4 runs (96 to 98 atoms): 186 to 213 s each on 16 vCPUs (Intel Xeon).", "r²SCAN optical spectrum in VASP, 4 runs (96 to 98 atoms): 1,423 to 1,817 s each on 16 vCPUs (AMD EPYC, Intel Xeon)."]}